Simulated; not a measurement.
{"series": "Ir on Ba's site in different crystals", "what_changes": "the host, in order of its band gap", "about": "These values are gathered from the members' own records, and the series may have further members that aren't given here. A pair of members is compared in the methods that have both. The methods disagree on it if two put it in opposite orders, each by more than any stated margin, and it's otherwise too close to tell if one is within that margin. Signs are counted likewise. A percentage is null where the mean size is within the margin. Agreement between methods doesn't show that they're right.", "quantities": [{"quantity": "the donor level, at which it stops being positive, in eV below the conduction-band bottom", "methods_and_checks": ["Each member is one guest atom in a supercell at one k-point, corrected for the cell's size, and usually by a larger cell in r²SCAN, which in narrow gaps has four. With VASP its structures were searched for in PBEsol and relaxed in r²SCAN, with rVV10 where that is named. The hybrids HSE06 and DD-RSH-CAM, in our DFT code, start mainly from those and from each other's, and r²SCAN's levels are set against HSE06's band edges, so the three aren't independent. Spin–orbit coupling is left out. Where an element has several sites, members may be on different ones. A value that isn't settled is left out, and the members' own records have further doubts. On 104 measured levels r²SCAN was 14% of the gap off on average, which passed our mark. It missed on 3d metals on a site and in Ge. On 105 measured levels HSE06 was 13% of the gap off on average, which passed our mark. It missed on 3d metals on a site, on interstitials and in Ge. On 98 measured levels DD-RSH-CAM was 16% of the gap off on average, which passed our mark. It missed on 3d metals on a site, on interstitials, in Ge, on single acceptors, on interstitial hydrogen and on 3d metals. The tests of the method as it's run here weren't blind: the calculation, and our rules for which values count, were refined after results on those cases had been seen, though nothing was fitted to them. In earlier blind tests against measurement, all three passed our mark on hydrogen and missed it on single donors, and r²SCAN passed it on 3d metals and missed it on single acceptors. A level in the gap is never negative, so the tally of signs says nothing here."], "members": [{"member": "BaTiO3 (P4mm)", "note": "It isn't settled in DD-RSH-CAM. The host is probably unstable at 0 K.", "r²SCAN": 0.99, "HSE06": 1.25}, {"member": "BaTiO3 (R3m)", "note": "It is (+1/−1) in r²SCAN.", "r²SCAN": 1.23, "HSE06": 1.44, "DD-RSH-CAM": 1.94}], "agreement": {"margin": 0.05, "all methods": {"on_each_member's_sign": {"agree": 2, "disagree": 0}, "on_each_pair's_order": {"agree": 1, "disagree": 0}}, "HSE06 against r²SCAN": {"on_each_member's_sign": {"agree": 2, "disagree": 0}, "on_each_pair's_order": {"agree": 1, "disagree": 0}, "mean_difference": 0.235, "mean_absolute_difference_as_percent_of_the_mean_size": 21.2, "mean_absolute_difference_in_changes_between_members_as_percent_of_their_mean_size": 20.8}}}, {"quantity": "the acceptor level, at which it turns negative, in eV above the valence-band top", "methods_and_checks": ["Each member is one guest atom in a supercell at one k-point, corrected for the cell's size, and usually by a larger cell in r²SCAN, which in narrow gaps has four. With VASP its structures were searched for in PBEsol and relaxed in r²SCAN, with rVV10 where that is named. The hybrids HSE06 and DD-RSH-CAM, in our DFT code, start mainly from those and from each other's, and r²SCAN's levels are set against HSE06's band edges, so the three aren't independent. Spin–orbit coupling is left out. Where an element has several sites, members may be on different ones. A value that isn't settled is left out, and the members' own records have further doubts. On 104 measured levels r²SCAN was 14% of the gap off on average, which passed our mark. It missed on 3d metals on a site and in Ge. On 105 measured levels HSE06 was 13% of the gap off on average, which passed our mark. It missed on 3d metals on a site, on interstitials and in Ge. On 98 measured levels DD-RSH-CAM was 16% of the gap off on average, which passed our mark. It missed on 3d metals on a site, on interstitials, in Ge, on single acceptors, on interstitial hydrogen and on 3d metals. The tests of the method as it's run here weren't blind: the calculation, and our rules for which values count, were refined after results on those cases had been seen, though nothing was fitted to them. In earlier blind tests against measurement, all three passed our mark on hydrogen and missed it on single donors, and r²SCAN passed it on 3d metals and missed it on single acceptors. A level in the gap is never negative, so the tally of signs says nothing here."], "members": [{"member": "BaTiO3 (P4mm)", "note": "It isn't settled in DD-RSH-CAM. The host is probably unstable at 0 K.", "r²SCAN": 2.5, "HSE06": 2.52}, {"member": "BaTiO3 (R3m)", "note": "It is (+1/−1) in r²SCAN.", "r²SCAN": 2.73, "HSE06": 2.77, "DD-RSH-CAM": 3.41}], "agreement": {"margin": 0.05, "all methods": {"on_each_member's_sign": {"agree": 2, "disagree": 0}, "on_each_pair's_order": {"agree": 1, "disagree": 0}}, "HSE06 against r²SCAN": {"on_each_member's_sign": {"agree": 2, "disagree": 0}, "on_each_pair's_order": {"agree": 1, "disagree": 0}, "mean_difference": 0.03, "mean_absolute_difference_as_percent_of_the_mean_size": 1.1, "mean_absolute_difference_in_changes_between_members_as_percent_of_their_mean_size": 8.7}}}, {"quantity": "formation energy from the elements at 0 K, with the Fermi level in mid-gap, in eV", "methods_and_checks": ["The guest comes from its element at 0 K, and any atom that it replaces returns to its own, so no compound limits their chemical potentials. The Fermi level is in the middle of HSE06's gap, and each method has its own lowest charge there. The elements have r²SCAN's structures and magnetic orders in each method, but for weak moments and moves worth under 0.05 eV, and any change that r²SCAN found in a larger supercell is added in each. Unless it's noted otherwise, the r²SCAN and rev-vdW-DF2 values are VASP's, shifted by our DFT code's difference from it on single points in r²SCAN. The HSE06 value comes from the same code and supercells as its levels, with no dispersion forces. The rev-vdW-DF2 value comes from single points in VASP on r²SCAN's structures and spins, at each charge within 0.5 eV of the lowest in r²SCAN. HSE06's and rev-vdW-DF2's formation energies haven't been checked against measurements."], "members": [{"member": "BaTiO3 (P4mm)", "note": "HSE06's value rests on elemental Ir, and a hybrid is poorly suited to a metal with partly filled d bands. The host is probably unstable at 0 K.", "r²SCAN": 8.1, "HSE06": 7.5, "rev-vdW-DF2": 8.31}, {"member": "BaTiO3 (R3m)", "note": "HSE06's value rests on elemental Ir, and a hybrid is poorly suited to a metal with partly filled d bands.", "r²SCAN": 8.32, "HSE06": 7.81, "rev-vdW-DF2": 8.5}], "agreement": {"margin": 0.1, "all methods": {"on_each_member's_sign": {"agree": 2, "disagree": 0}, "on_each_pair's_order": {"agree": 1, "disagree": 0}}, "HSE06 against r²SCAN": {"on_each_member's_sign": {"agree": 2, "disagree": 0}, "on_each_pair's_order": {"agree": 1, "disagree": 0}, "mean_difference": -0.555, "mean_absolute_difference_as_percent_of_the_mean_size": 6.8, "mean_absolute_difference_in_changes_between_members_as_percent_of_their_mean_size": 40.9}, "rev-vdW-DF2 against r²SCAN": {"on_each_member's_sign": {"agree": 2, "disagree": 0}, "on_each_pair's_order": {"agree": 1, "disagree": 0}, "mean_difference": 0.195, "mean_absolute_difference_as_percent_of_the_mean_size": 2.4, "mean_absolute_difference_in_changes_between_members_as_percent_of_their_mean_size": 13.6}}}]}